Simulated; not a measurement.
{"formula": "YCoRu2Ga4", "space_group": "R-3m", "property": "magnetic ground state among collinear orders", "method": {"name": "r²SCAN", "program": "dft", "known_error": "On metals of V to Ni other than oxides and halides in our tests, it told rightly whether a magnet has a net moment or is an antiferromagnet in 82 of 96, made strong magnets' net moments 14% too large on average, and gave moments to 13 of 22 that have no magnetic order. Its competing phases and elements may have used any of our builds. Put on one zero, their energies agreed within 0.13 meV per atom in nine of ten, but about one magnetic run in fifty ended in another state."}, "notes": ["The moments are spins alone, and a site's is that within a sphere whose radius is about 0.4 of its atom's shortest bond.", "r²SCAN puts the magnetic metals Cr, Fe and Co too low in energy beside many of their compounds, so one that has been made can seem unstable, most of all where that element is among its competing phases.", "Plain r²SCAN's moments in the antiferromagnetic metals that we tested were about right where the measured ones are large, but 1 to 2 μB too high where those are about 2 μB or less. Plain r²SCAN also gives moments, small or large, to many metals that have no magnetic order."], "caution": "Some of these results are doubtful; see the notes after them.", "structure": {"cell": {"a": 4.166, "c": 25.15}, "sites": [["Y", "3a", 0, 0, 0], ["Co", "3b", 0, 0, 0.5], ["Ru", "6c", 0, 0, 0.2363], ["Ga", "6c", 0, 0, 0.1338], ["Ga", "6c", 0, 0, 0.4033]], "relaxed_in": "r²SCAN", "starting_structure": "a calculated one from the Alexandria database"}, "values": {"magnetic_order": "antiferromagnetic", "kind_of_order_is_decided_in_this_method": true, "net_moment_μB_per_formula_unit": 0.0, "site_moments_μB": {"Co": [0.68, -0.68]}, "list_of_orders": [{"order": "the ground state's order (spins opposed in 2/3 of the Co–Co pairs at 4.17 Å and 2/3 at 8.70 Å)", "energy_meV_per_magnetic_atom": -2.8}, {"order": "spins opposed in 2/3 of the Co–Co pairs at 4.17 Å and 1/3 at 8.70 Å", "energy_meV_per_magnetic_atom": -1.6}, {"order": "spins opposed in 2/3 of the Co–Co pairs at 4.17 Å and half at 8.70 Å", "energy_meV_per_magnetic_atom": -1.3}, {"order": "no moments", "energy_meV_per_magnetic_atom": 0}]}, "ground_state": {"method": "r²SCAN", "program": "dft", "energy_above_hull_meV_per_atom": 110}, "notes_on_the_results": {"notes": ["By their coarse meshes of k-points, the list's energies can be several meV off.", "Spins are opposed in 2/3 of the Co–Co pairs at 4.17 Å. The spins form alternating (012) layers, 3.5 Å apart. Only some starts reach its moments, and DFT often gives such a metal moments that the real one lacks, so this one's may not be real.", "This is the lowest state found from eight collinear starts. The list's distances and energies, per Co, are from rougher runs with fewer k-points, on the structure relaxed from parallel spins. With the two compared states relaxed and with the full k-points, this state lies 5.7 meV per Co below the state without moments."]}}